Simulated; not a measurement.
{"formula": "BaBiCoO4", "space_group": "P-1", "property": "relaxed structure and formation energy", "method": {"name": "r²SCAN+U (U = 2.3 eV on Co)", "program": "dft", "known_error": "On oxides and halides with a U in our tests, it missed measured formation enthalpies by 0.03 eV per atom and volumes by 1% on average. Its competing phases and elements may have used any of our builds. Put on one zero, their energies agreed within 0.13 meV per atom in nine of ten, but about one magnetic run in fifty ended in another state."}, "notes": ["A learned potential took the relaxation's first steps, and DFT finished it. No distortion of lower symmetry was looked for, except any that an order of spins or orbitals brings, so the crystal may be unstable against one.", "The values with spin–orbit coupling rest on a further run, with no atom moved and the spins started along c. All the others leave it out. In our tests on four compounds of Pb, formation energies lay 0.12 eV per atom below measured enthalpies on average without the coupling, and 0.03 below with it.", "The hull is built from a list of measured and predicted phases of these elements, in the same method. Most of those were relaxed by a learned potential and then loosely by DFT, which in a few left the potential's cell as it was.", "The energies of the metals with a U, and of O₂, F₂ and Cl₂, each have a shift that is fitted to measured formation enthalpies.", "A label such as O1 counts that element's sites, in the structure's order.", "The formation energy is relative to bcc Ba, rhombohedral Bi, Co's fitted energy and O₂'s fitted energy.", "Our list of phases has no other structure of this formula, so none was compared.", "Its gap is called direct or indirect in the zone of the magnetic cell, which is twice as large as the crystal's primitive cell and folds its bands.", "In our tests on oxides, the gap in r²SCAN with a U missed measured ones by 0.5 eV on average, and was about as often too wide as too narrow.", "r²SCAN+U can choose the wrong magnetic order, or give one to a crystal that really has none.", "With a U, an order of the d orbitals can distort a crystal far more than it really does."], "caution": "Some of these results are doubtful; see the notes after them.", "values": {"formation_energy_eV_per_atom": -1.772, "energy_above_hull_meV_per_atom": 92, "band_gap_eV": 2.28, "gap_is_direct": false, "least_direct_gap_eV": 2.29, "density_g_per_cm3": 6.04, "volume_Å3_per_atom": 18.42, "magnetic_order": "antiferromagnetic", "kind_of_order_is_decided_in_this_method": true, "net_moment_μB_per_formula_unit": 0.0, "formation_energy_with_spin_orbit_eV_per_atom": -1.721, "band_gap_with_spin_orbit_eV": 2.27, "dimensions_of_bonding": 3, "is_polar": false, "nearest_neighbours_Å": {"Co–O": 1.75, "Bi–O": 2.05, "Ba–O": 2.62}, "neighbours": {"Ba": "8 O at 2.62 to 3.35 Å", "Bi": "4 O (3 at 2.05 to 2.14 and 1 at 2.50 Å) [BiO₄, all to one side, with angles of 73 to 142°]", "Co": "5 O at 1.75 to 2.22 Å", "O1": "1 Co at 1.91 Å, 1 Bi at 2.11 Å (Co–O–Bi 105°) and 2 Ba at 2.62 and 3.13 Å", "O2": "1 Co at 1.75 Å and 3 Ba (1 at 2.66, 1 at 2.99 and 1 at 3.07 Å)", "O3": "2 Co at 2.02 and 2.22 Å, 2 Bi at 2.14 and 2.50 Å and 1 Ba at 3.35 Å", "O4": "1 Co at 1.99 Å, 1 Bi at 2.05 Å (Co–O–Bi 108°) and 2 Ba at 2.67 and 2.72 Å"}, "shortest_distances_of_other_pairs_Å": {"Co–Co": 3.14, "Bi–Co": 3.19, "Ba–Co": 3.43, "Bi–Bi": 3.53, "Ba–Bi": 3.72}, "lowest_mixture_of_other_formulas": [{"formula": "Ba2Bi2O5", "space_group": "P2_1/c", "share_of_atoms": 0.429, "formation_energy_eV_per_atom": -2.173, "structure_is_from": "the Materials Project"}, {"formula": "Co3O4", "space_group": "Fd-3m", "share_of_atoms": 0.333, "formation_energy_eV_per_atom": -1.309, "structure_is_from": "the Materials Project"}, {"formula": "BaBiO3", "space_group": "C2/m", "share_of_atoms": 0.238, "formation_energy_eV_per_atom": -2.083, "structure_is_from": "the Materials Project"}], "energy_above_that_mixture_meV_per_atom": 92}, "structure": {"cell": {"a": 5.491, "b": 6.892, "c": 7.671, "alpha": 65.92, "beta": 77.62, "gamma": 89.33}, "sites": [["Ba", "2i", 0.2457, 0.2387, 0.0244], ["Bi", "2i", 0.4058, 0.2322, 0.5298], ["Co", "2i", 0.1387, 0.6725, 0.2937], ["O", "2i", 0.0638, 0.0933, 0.7338], ["O", "2i", 0.2241, 0.5741, 0.1141], ["O", "2i", 0.2343, 0.5038, 0.5512], ["O", "2i", 0.438, 0.8711, 0.2309]], "relaxed_in": "r²SCAN+U (U = 2.3 eV on Co)", "before_relaxation": {"source": "a calculated one from the Alexandria database", "space_group": "P2_1/m", "cell": {"a": 6.426, "b": 5.937, "c": 7.465, "beta": 114.03}, "sites": [["Ba", "2e", 0.2148, 0.25, 0.4651], ["Bi", "2e", 0.2984, 0.25, 0.0239], ["Co", "2e", 0.7739, 0.25, 0.795], ["O", "2e", 0.9579, 0.25, 0.6653], ["O", "2e", 0.9902, 0.25, 0.0664], ["O", "4f", 0.4304, 0.5061, 0.251]]}}, "notes_on_the_results": {"notes": ["The crystal's relaxation began in space group P2_1/m with 14 atoms in the primitive cell, and didn't keep that symmetry.", "Through its 8 O, Ba shares faces with 1 Bi and 1 Co, edges with 4 Ba and 2 Co, and corners with 2 Ba, 3 Bi and 2 Co. Through its 4 O, Bi shares a face with 1 Ba, edges with 1 Bi and 2 Co, and corners with 3 Ba and 2 Co. Through its 5 O, Co shares a face with 1 Ba, edges with 2 Ba, 2 Bi and 1 Co, and corners with 2 Ba and 2 Bi.", "Occupations of the d shells' natural orbitals, out of 1 for each spin, with U = 2.3 eV on Co: Co, majority 1.00 × 2, 0.99 × 3 and minority 0.99, 0.35, 0.29, 0.23, 0.17.", "The electrons with a U may settle in several states, and this is the lowest that a search found in this cell. The orbitals with a U have less symmetry than the starting structure, and the atoms were free to follow."]}, "run_times": {"relaxation_and_ground_state": ["The learned potential PET-OMat, first guess at the structure, which DFT may not use (14 atoms): 21 s on 4 vCPUs (AMD EPYC).", "r²SCAN+U single point, 16 runs (14 atoms): from 12 s (36 k-points, light settings) to 81 s (72 k-points, spin-polarised, light settings) on 4 vCPUs (AMD EPYC), summing to 7.7 min.", "r²SCAN+U single point, 24 runs: from 9 s (28 atoms, 18 k-points, spin-polarised, light settings) to 54 s (28 atoms, 90 k-points, spin-polarised) on 16 vCPUs, summing to 6.5 min.", "r²SCAN+U search for the lowest filling of the orbitals, 3 runs (spin-polarised, light settings): from 25 s (14 atoms, 12 k-points) to 5.7 min (14 atoms, 18 k-points) on 4 vCPUs (AMD EPYC), summing to 6.6 min.", "r²SCAN+U relaxation, 5 runs (14 atoms): from 9 s (45 k-points, 2 steps) to 45 s (36 k-points, spin-polarised, 17 steps) on 16 vCPUs (AMD EPYC), summing to 1.9 min.", "r²SCAN+U single point with band energies, 3 runs (28 atoms, spin-polarised): from 18 s (12 k-points, bands at 14 k-points) to 69 s (90 k-points, bands at 94 k-points) on 16 vCPUs (AMD EPYC), summing to 2.2 min.", "r²SCAN+U+SOC single point with band energies (28 atoms, 12 k-points, bands at 14 k-points): 41 s on 16 vCPUs (AMD EPYC).", "Together these used 4.0 vCPU-hours."]}}